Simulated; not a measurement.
{"formula": "CuCl", "space_group": "F-43m", "property": "the optical frequencies, with the atoms that move in each", "method": {"name": "lattice dynamics at Γ, starting from the crystal as relaxed in r²SCAN", "program": "our DFT code", "run_in": "r²SCAN", "as_run": ["Our DFT code calculated the vibrations at Γ by perturbation theory in r²SCAN, for the relaxed crystal."], "in_general": "The harmonic frequencies at the zone centre of the primitive cell are calculated in the ground state's own method and magnetic order, for a metal or an insulator. They leave out the longitudinal shift, anharmonicity and the rest of the zone, so they can't show that a crystal is stable. Against 15 or more crystals' measurements, r²SCAN's and HSE06's highest frequency was typically 2 or 3% off, more if soft. Our DFT code gives the force constants, or VASP the forces on displaced atoms, from which our own scripts take them. The scripts impose the crystal's symmetry and the acoustic sum rule, and find the modes."}, "notes": ["Our DFT code calculated the vibrations at Γ by perturbation theory in r²SCAN, for the relaxed crystal."], "values": {"lowest_optical_vibration_at_Γ_in_cm⁻¹": 156, "highest_vibration_at_Γ_without_the_longitudinal_shift_in_cm⁻¹": 156}, "structure": {"cell": {"a": 5.357}, "sites": [["Cu", "4a", 0, 0, 0], ["Cl", "4c", 0.25, 0.25, 0.25]], "relaxed_in": "r²SCAN", "starting_structure": "a measured one from the Crystallography Open Database"}, "notes_on_the_results": {"notes": ["Optical vibrations at Γ in cm⁻¹: 156 (×3). Its kinetic energy is 64% Cl and 36% Cu. In a polar crystal these are the transverse frequencies.", "Each element's frequency in cm⁻¹, if one of its atoms moved in every primitive cell, all in step, with the other atoms held, as a root mean square over sites and directions: Cu 93 and Cl 125. That leaves out the forces between an atom and its own copies, the nearest 3.8 Å away, so an atom that moved alone could be far faster. The root mean square of all the frequencies at Γ, with the three acoustic ones as zero, is 110 cm⁻¹."]}, "run_times": {"this_calculation": ["Our DFT code, r²SCAN DFPT Γ-point phonons with their ground state (2 atoms, 8×8×8 k-mesh): 19 s on 4 vCPUs (Intel Xeon)."]}}